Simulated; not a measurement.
{"formula": "Sr3Ag4Sn2", "space_group": "C2/m", "property": "plasma frequency and Fermi velocity", "method": {"name": "r²SCAN", "program": "The DFT code and BoltzTraP2 26.3.1", "known_error": "In our tests on 28 metals, its plasma frequencies missed the measured ones by 13% in the median and were mostly too high, most of all in the magnets Fe and FeSn, at 1.7 and 2.6 times the measured."}, "notes": ["BoltzTraP2 interpolated the bands from 262 irreducible k-points. The sums over the Fermi surface are at 300 K, without spin–orbit coupling. The plasma frequency is Drude's, unscreened. All electrons are taken to have one mean free path λ, which isn't calculated. Correlations that make electrons heavier are left out."], "values": {"plasma_frequency_eV": 3.12, "rms_fermi_velocity_1e5_m_per_s": 4.15, "resistivity_times_mean_free_path_1e-16_ohm_m2": 23.2, "lowest_plasma_frequency_eV": 2.13, "highest_plasma_frequency_eV": 3.9, "resistivity_times_mean_free_path_along_best_axis_1e-16_ohm_m2": 15.1, "resistivity_times_mean_free_path_along_worst_axis_1e-16_ohm_m2": 44.6}, "structure": {"cell": {"a": 11.594, "b": 4.874, "c": 9.373, "beta": 110.79}, "sites": [["Sr", "2a", 0, 0, 0], ["Sr", "4i", 0.3544, 0, 0.3113], ["Ag", "4i", 0.0984, 0, 0.4262], ["Ag", "4i", 0.2776, 0, 0.9408], ["Sn", "4i", 0.3549, 0, 0.6882]], "relaxed_in": "r²SCAN", "starting_structure": "a calculated one from the Alexandria database"}, "ground_state": {"method": "r²SCAN", "program": "dft", "energy_above_hull_meV_per_atom": 68, "magnetic_order": "none"}, "notes_on_the_results": {"notes": ["The plasma frequency is 3.90 eV along b, 3.08 at 9° from c and 2.13 at 9° from the normal to the bc plane, with a root mean square of 3.12. On their own k-mesh, these sums have 0.60 states per eV and atom at the Fermi level.", "The resistivity times λ is 15.1 × 10⁻¹⁶ Ω m² along b, 24.8 at 8° from c and 44.6 at 8° from the normal to the bc plane, with a harmonic mean of 23.2."]}, "run_times": {"this_property": ["r²SCAN single point with band energies, 3 runs (9 atoms, 192 k-points): from 12 s (bands at 104 k-points) to 27 s (bands at 320 k-points) on 16 vCPUs (AMD EPYC), summing to 63 s.", "BoltzTraP2, band interpolation and Boltzmann transport, 2 runs (9 atoms): 4 s (4 bands, 104 irreducible k-points) and 4 s (5 bands, 262 irreducible k-points) on 4 vCPUs (AMD EPYC).", "Together these used 17 vCPU-minutes."]}}